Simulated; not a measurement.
{"title": "Dissociative adsorption, on bare anatase TiO₂(101): H₂O dissociates at a bond to H", "sort": "dissociative adsorption", "process": "Steps of this sort occur in chemical vapour and atomic layer deposition. These molecules and this surface are one of many combinations that were calculated for comparison, and need not be a working process.", "equation": "H₂O → OH* + H*", "notation": "A star marks what is bound to the surface.", "surface": "bare anatase TiO₂(101)", "molecules": ["H₂O, water"], "series": [{"series": "on several surfaces: H₂O dissociates at a bond to H", "what_changes": "the surface", "here": "bare anatase TiO₂(101)"}, {"series": "on bare anatase TiO₂(101): HY dissociates at a bond to H", "what_changes": "the molecule HY", "here": "H₂O"}], "method": {"slab": "The slab was cut from the bulk crystal, with 4 corrugated layers, of which the lowest is held. Its back is bare and relaxed. The cell has r²SCAN+rVV10's own lattice constants. For this record DFT relaxed all but the 36 held atoms of the slab's 144 (Ti₄₈O₉₆), in a periodic cell of 11.33 by 10.25 Å at 90° (1.16 nm²) that is 27.5 Å high. Any DFT that went into making the slab beforehand, as for its lattice constants, was done in our DFT code, another plane-wave PAW code.", "dft": "Plane-wave PAW DFT in VASP 6.6.1, with a cutoff of 500 eV, the Γ point alone, Gaussian smearing of 0.01 eV and a dipole correction. Each gas is one molecule in a box, at the same cutoff. The PAW datasets are VASP's H_GW, O_GW_new and Ti_sv_GW, whose projectors are applied in real space on slabs. Structures were converged on r²SCAN+rVV10's own forces, to 0.03 eV/Å unless a doubt says otherwise, by our optimiser, in which a learned potential only chooses the next point. Each energy is then a single point from a fresh start, with its total moment held at a whole number. Where a closed shell on a slab had orbitals that polarise easily, or a narrow gap, a start with opposed moments was tried too, and a triplet if that won, if the gap was narrow or, in r²SCAN+rVV10, if one atom had filled and empty levels close together. A molecule with a small gap was tried at other total moments. Other methods began from r²SCAN+rVV10's moments, and on a slab kept an open shell's total. The lowest state is given, and that search can miss a lower one. The values in HSE06-D3(BJ), rev-vdW-DF2 and RPBE are such single points on r²SCAN+rVV10's structures, and not those methods' own minima or saddles. RPBE has no dispersion term, so can put a state that dispersion binds, as it does a large adsorbed molecule, far too high. Short launches in RPBE start each run, seed its spins, and print the charges of r²SCAN+rVV10's orbitals, which they then hold still. Their energies and forces, of which VASP can warn, aren't used.", "search": "Paths were searched with the potential PET-MAD (PET-MAD-S 1.6, learned from r²SCAN without spin), with D3(BJ) added. From 5 choices of reacting atoms it relaxed 192 poses with the bonds half made, tried to climb from 9 of them to saddles, and drove the bonds from 20 other starts, and found 29 paths, repeats included. The choices were of these sorts: with the molecule's H brought to an O atom bonded to two Ti, and its O to a Ti atom bonded to five O, across the bond between those; with the molecule's H brought to an O atom bonded to two Ti, and its O to a Ti atom bonded to five O; with the molecule's H brought to an O atom bonded to three Ti, and its O to a Ti atom bonded to five O, across the bond between those; with the molecule's H brought to an O atom bonded to three Ti, and its O to a Ti atom bonded to five O. A second learned potential made 132 further searches for saddles and relaxed 200 poses of the adsorbed gas. 5 of the lowest paths were then tried in DFT. The record gives one that runs downhill from the gas if there is one, and otherwise the lowest, preferring those without side reactions. Each saddle has a negative curvature in DFT, and was followed down on both sides. A lower path, or another reaction altogether, may exist. Any barrier between the gas and the path's start wasn't searched for in DFT.", "zero_point_terms": "They are harmonic, from the vibrations of 12 atoms at and around the reacting bonds, with all the others held. Each is for r²SCAN+rVV10's own states, and needn't suit a method whose value is between others. DFT's are from central differences of 0.03 Å, which soften the turning of an X–H, so that a free H₂'s or HF's reads up to about 200i cm⁻¹. "}, "known_errors": ["This sort of step missed our check against measurements. Against 2 measured activation energies of water's and methanol's sticking on Si(001), with zero-point terms added, r²SCAN+rVV10 was off by 0.45 eV on average (123% of their mean size), and too low in each. On the same structures the error was 0.27 eV (74%) in HSE06-D3(BJ), 0.33 eV (92%) in rev-vdW-DF2, 0.15 eV (40%) in RPBE. An apparent activation energy of sticking is only a rough measure of the saddle's energy from the gas. No precursor was checked. These checks, and any counts of repeated searches, are from calculations in our DFT code, another code. On our DFT code's structures for 81 cases, VASP's barriers and energies differed from that code's by a mean 0.016 eV in r²SCAN+rVV10 (1.4% of their mean size), by 0.009 eV or less in HSE06-D3(BJ) and RPBE (under 1%), and by 0.031 eV in rev-vdW-DF2 (3%). In the 38 quickest of 64 cases that were repeated whole, r²SCAN+rVV10's values differed by a median 0.013 eV (1%). But three of those searches ended with another path or site, and had values up to fourfold, or 1.5 eV, apart.", "In 97 random steps of this kind, searched with one potential, a second search with twice the tries found a path more than 0.1 eV lower, or one with no barrier, in 16, where barriers averaged 0.9 eV. Three slower ones hadn't ended, and neither search can find a mechanism that wasn't among its routes.", "In our DFT code, a finer k-mesh moved barriers and reaction energies by under 0.01 eV on average (under 1%), and by 0.17 eV at most.", "Energies are electronic ones, extrapolated to no smearing, with no zero-point, thermal or entropy terms and no spin–orbit coupling. They hold for this slab and coverage, and the slab's size wasn't varied for this case."], "reacting_bonds": {"site_and_mechanism": "with the molecule's H brought to an O atom bonded to two Ti, and its O to a Ti atom bonded to five O", "bonds_to_form": ["H146–O139", "O145–Ti135"], "bonds_to_break": ["H146–O145"]}, "outcome": "One saddle was found on the path.", "values": [{"quantity": "barrier", "definition": "The energy of the saddle less that of the path's start.", "eV": {"r²SCAN+rVV10": 0.63, "HSE06-D3(BJ)": 0.74, "rev-vdW-DF2": 0.56, "RPBE": 0.62}, "agreement": "The slab's 3 methods with dispersion span 0.18 eV, or 29% of r²SCAN+rVV10's value.", "zero_point_term_to_add_eV": {"r²SCAN+rVV10": -0.13}}, {"quantity": "saddle's energy from the gas", "definition": "The energy of the saddle less that of the reactants apart. It's negative where the saddle lies below the gas's level.", "eV": {"r²SCAN+rVV10": -0.42, "HSE06-D3(BJ)": -0.19, "rev-vdW-DF2": -0.35, "RPBE": 0.16}, "agreement": "The slab's 3 methods with dispersion agree on the sign, and span 0.23 eV, or 55% of r²SCAN+rVV10's value. RPBE, without dispersion, has the opposite sign to r²SCAN+rVV10.", "zero_point_term_to_add_eV": {"r²SCAN+rVV10": -0.03}}, {"quantity": "reverse barrier", "definition": "The energy of the saddle less that of the path's end.", "eV": {"r²SCAN+rVV10": 0.24, "HSE06-D3(BJ)": 0.34, "rev-vdW-DF2": 0.17, "RPBE": 0.26}, "agreement": "The slab's 3 methods with dispersion span 0.17 eV, or 71% of r²SCAN+rVV10's value.", "zero_point_term_to_add_eV": {"r²SCAN+rVV10": -0.06}}, {"quantity": "adsorption energy", "definition": "The energy of the path's start less that of the reactants apart. It's negative where the gas binds, before it reacts. Only places near the reacting sites were searched.", "eV": {"r²SCAN+rVV10": -1.05, "HSE06-D3(BJ)": -0.92, "rev-vdW-DF2": -0.92, "RPBE": -0.46}, "agreement": "The slab's 3 methods with dispersion agree on the sign, and span 0.13 eV, or 12% of r²SCAN+rVV10's value. RPBE, without dispersion, has the same sign as r²SCAN+rVV10.", "zero_point_term_to_add_eV": {"r²SCAN+rVV10": 0.1}}, {"quantity": "reaction energy", "definition": "The energy of the path's end less that of the reactants apart. It's negative where the step releases energy. The product is the minimum in which this path ends, and may not be the lowest.", "eV": {"r²SCAN+rVV10": -0.66, "HSE06-D3(BJ)": -0.53, "rev-vdW-DF2": -0.52, "RPBE": -0.1}, "agreement": "The slab's 3 methods with dispersion agree on the sign, and span 0.14 eV, or 21% of r²SCAN+rVV10's value. RPBE, without dispersion, has the same sign as r²SCAN+rVV10.", "zero_point_term_to_add_eV": {"r²SCAN+rVV10": 0.04}}, {"quantity": "reaction energy to the lowest product found", "definition": "The same equation's energy, to the lowest product of a separate search over sites and conformers, which a learned potential proposed and DFT relaxed. No path to that product was calculated. This case's series take this value. Its route or site, before it relaxed: with the molecule's H brought to an O atom bonded to two Ti, and its O to a Ti atom bonded to five O, across the bond between those. In it Ti133 is bonded to O145, O123, O128, O127, O139 and O109; O139 is bonded to H146, Ti133 and Ti115; O145 is bonded to H147 and Ti133; H146 is bonded to O139.", "eV": {"r²SCAN+rVV10": -0.72, "HSE06-D3(BJ)": -0.66, "rev-vdW-DF2": -0.55, "RPBE": -0.07}, "agreement": "The slab's 3 methods with dispersion agree on the sign, and span 0.17 eV, or 24% of r²SCAN+rVV10's value. RPBE, without dispersion, has the same sign as r²SCAN+rVV10."}], "rate_constants": {"about": "log₁₀ of rates in s⁻¹ over one saddle at one site, by harmonic transition-state theory. Each takes its method's energies, and r²SCAN+rVV10's quantum vibrations of the atoms that the zero-point terms cover, with those under 50 cm⁻¹ raised to that. The spread is that of the methods with dispersion. It isn't the whole error, since tunnelling, other paths, anharmonic motion and the other atoms' entropy are left out. None is given where a barrier is too low for the theory, or from a molecule that the method binds by under 3kT. They haven't been checked against measurements, and aren't rates of growth or etching.", "tables": [{"of": "From the gas over the saddle. It's for a free site and an ideal gas at 1 Torr, and holds while adsorbed molecules mostly desorb again. None is given where they would mostly fill the site.", "rates": [{"celsius": 200, "log10_per_second": {"r²SCAN+rVV10": null, "HSE06-D3(BJ)": 4.3, "rev-vdW-DF2": null, "RPBE": 0.7}}, {"celsius": 300, "log10_per_second": {"r²SCAN+rVV10": null, "HSE06-D3(BJ)": 3.9, "rev-vdW-DF2": null, "RPBE": 0.9}}, {"celsius": 400, "log10_per_second": {"r²SCAN+rVV10": null, "HSE06-D3(BJ)": 3.6, "rev-vdW-DF2": 4.9, "RPBE": 1.1}}]}, {"of": "From the path's start over the saddle. The molecule can desorb instead, so this doesn't rank gases by how readily they react.", "rates": [{"celsius": 100, "log10_per_second": {"r²SCAN+rVV10": 5.3, "HSE06-D3(BJ)": 3.9, "rev-vdW-DF2": 6.2, "RPBE": 5.5}, "spread_in_decades": 2.3}, {"celsius": 200, "log10_per_second": {"r²SCAN+rVV10": 6.7, "HSE06-D3(BJ)": 5.6, "rev-vdW-DF2": 7.5, "RPBE": 6.9}, "spread_in_decades": 1.9}, {"celsius": 300, "log10_per_second": {"r²SCAN+rVV10": 7.7, "HSE06-D3(BJ)": 6.8, "rev-vdW-DF2": 8.3, "RPBE": 7.8}, "spread_in_decades": 1.5}, {"celsius": 400, "log10_per_second": {"r²SCAN+rVV10": 8.3, "HSE06-D3(BJ)": 7.5, "rev-vdW-DF2": 8.8, "RPBE": 8.4}, "spread_in_decades": 1.3}]}, {"of": "Backwards from the path's end over the saddle.", "rates": [{"celsius": 100, "log10_per_second": {"r²SCAN+rVV10": 9.6, "HSE06-D3(BJ)": 8.2, "rev-vdW-DF2": 10.6, "RPBE": 9.4}, "spread_in_decades": 2.4}, {"celsius": 200, "log10_per_second": {"r²SCAN+rVV10": 10.0, "HSE06-D3(BJ)": 8.9, "rev-vdW-DF2": 10.8, "RPBE": 9.8}, "spread_in_decades": 1.9}, {"celsius": 300, "log10_per_second": {"r²SCAN+rVV10": 10.3, "HSE06-D3(BJ)": 9.4, "rev-vdW-DF2": 11.0, "RPBE": 10.2}, "spread_in_decades": 1.6}, {"celsius": 400, "log10_per_second": {"r²SCAN+rVV10": 10.5, "HSE06-D3(BJ)": 9.7, "rev-vdW-DF2": 11.1, "RPBE": 10.4}, "spread_in_decades": 1.4}]}]}, "notes": ["HSE06-D3(BJ)'s exact exchange is on VASP's coarser grid (PRECFOCK = Fast). "], "states": {"about": "All of these are r²SCAN+rVV10's, unless a key names another method. An atom's number is its place in the cell, and a bonded neighbour is any atom within about 1.3 times the sum of the covalent radii, which at a saddle can be a mere contact. Energies count from the surface before the step, with any arriving gas far away. An imaginary wavenumber is from DFT's curvature along a direction that the optimiser's model gave, so its size is roughly a lower limit. Stiff vibrations are the harmonic ones above 1300 cm⁻¹, of the atoms around the reacting bonds alone. A slab's gap and edges are those of the whole thin slab at its k-points, surface states and underside included, so they aren't the material's own. Where a molecule has no bound empty level, its LUMO is a state of its box. The dipole is the whole cell's, and is positive where its positive end is on top. Bader's charges are from VASP's smooth valence density, in basins that critic2 found, and in tests lay up to 0.23 e from those of our DFT code (about 6% of Si's, and 10% of H's). ", "in_order": [{"state": "the surface before the step", "is": "a minimum", "bonded_neighbours_Å": {"Ti135": "O111 1.77, O141 1.82, O129 1.97, O131 1.97, O122 2.03", "O139": "Ti133 1.82, Ti115 1.83"}, "bader_charges_e": {"Ti135": 2.27, "O139": -1.03}, "gap_eV": {"r²SCAN+rVV10": 2.89, "HSE06-D3(BJ)": 4.04}, "band_edges_from_the_vacuum_eV": {"r²SCAN+rVV10": {"highest_filled": -7.86, "lowest_empty": -4.97}, "HSE06-D3(BJ)": {"highest_filled": -8.58, "lowest_empty": -4.55}}, "dipole_e_Å": 0.0}, {"state": "the arriving gas", "is": "a molecule of H₂O", "lengths_Å": {"H146–O145": 0.96}, "stiff_vibrations_per_cm": [1629, 3778, 3882], "bonded_neighbours_Å": {"O145": "H146 0.96, H147 0.96", "H146": "O145 0.96"}, "bader_charges_e": {"O145": -1.25, "H146": 0.62}, "homo_lumo_gap_eV": {"r²SCAN+rVV10": 7.19, "HSE06-D3(BJ)": 7.95}}, {"state": "the path's start", "is": "a minimum", "energy_eV": -1.05, "lengths_Å": {"H146–O139": 2.21, "O145–Ti135": 2.24, "H146–O145": 0.97}, "stiff_vibrations_per_cm": [1637, 3615, 3700], "bonded_neighbours_Å": {"Ti135": "O141 1.82, O111 1.86, O129 1.97, O131 1.97, O122 2.07, O145 2.24", "O139": "Ti133 1.84, Ti115 1.87", "O145": "H147 0.97, H146 0.97, Ti135 2.24", "H146": "O145 0.97"}, "bader_charges_e": {"Ti135": 2.32, "O139": -1.08, "O145": -1.29, "H146": 0.68, "sum over the atoms from the gas": 0.05}, "gap_eV": {"r²SCAN+rVV10": 2.88, "HSE06-D3(BJ)": 4.02}, "dipole_e_Å": 0.14}, {"state": "the saddle", "is": "a saddle", "energy_eV": -0.42, "lengths_Å": {"H146–O139": 1.15, "O145–Ti135": 2.02, "H146–O145": 1.35}, "angles_deg": {"O145–H146–O139": 166, "H146–O145–Ti135": 113}, "imaginary_wavenumber_per_cm": 839, "stiff_vibrations_per_cm": [1560, 3749], "bonded_neighbours_Å": {"Ti135": "O141 1.82, O131 1.96, O129 1.97, O145 2.02, O111 2.03, O122 2.09", "O139": "H146 1.15, Ti133 1.94, Ti115 1.99", "O145": "H147 0.97, Ti135 2.02", "H146": "O139 1.15"}, "bader_charges_e": {"Ti135": 2.34, "O139": -1.21, "O145": -1.25, "H146": 0.65, "sum over the atoms from the gas": 0.04}, "gap_eV": {"r²SCAN+rVV10": 2.82, "HSE06-D3(BJ)": 3.97}, "dipole_e_Å": 0.08}, {"state": "the path's end", "is": "a minimum", "energy_eV": -0.66, "lengths_Å": {"H146–O139": 0.97, "O145–Ti135": 1.84, "H146–O145": 2.4}, "stiff_vibrations_per_cm": [3668, 3807], "bonded_neighbours_Å": {"Ti135": "O141 1.83, O145 1.84, O131 1.98, O129 1.99, O122 2.11, O111 2.14", "O139": "H146 0.97, Ti133 1.98, Ti115 2.06", "O145": "H147 0.96, Ti135 1.84", "H146": "O139 0.97"}, "bader_charges_e": {"Ti135": 2.34, "O139": -1.28, "O145": -1.19, "H146": 0.68, "sum over the atoms from the gas": 0.13}, "gap_eV": {"r²SCAN+rVV10": 2.88, "HSE06-D3(BJ)": 4.03}, "dipole_e_Å": 0.16, "other_bonds_since_the_reactants": "O111–Ti135 lengthened by over a fifth"}]}, "structures": {"about": "Positions in Å of the reacting groups and the atoms that hold them, with the vacuum along +z. The slab is periodic in its plane, so two bonded atoms may be printed a cell apart. The minima and saddles are r²SCAN+rVV10's.", "the path's start": "O111 3.78 7.12 16.52; Ti115 1.90 3.86 17.31; O122 3.77 4.26 17.27; O129 1.87 5.66 18.15; O131 5.68 5.66 18.17; Ti133 1.90 1.08 17.94; Ti135 3.77 6.15 18.11; O139 1.96 2.71 18.78; O141 3.77 7.80 18.88; O145 3.75 4.93 19.99; H146 3.04 4.27 19.93; H147 4.56 4.39 20.03", "the saddle": "O111 3.79 7.14 16.57; Ti115 1.90 3.96 17.17; O122 3.78 4.31 17.14; O129 1.84 5.69 18.04; O131 5.68 5.64 18.22; Ti133 1.94 1.11 17.95; Ti135 3.76 6.06 18.28; O139 2.14 2.84 18.80; O141 3.76 7.76 18.93; O145 3.49 4.70 19.76; H146 2.78 3.62 19.36; H147 4.32 4.34 20.11", "the path's end": "O111 3.80 7.15 16.54; Ti115 1.92 3.96 17.20; O122 3.77 4.26 17.30; O129 1.85 5.68 18.09; O131 5.70 5.66 18.17; Ti133 1.91 0.99 17.88; Ti135 3.77 6.07 18.39; O139 1.99 2.72 18.84; O141 3.76 7.83 18.91; O145 3.71 5.16 19.98; H146 2.62 3.07 19.50; H147 4.51 4.88 20.44"}, "run_times": ["search for the step's paths with the learned potential PET-MAD and D3(BJ) (147 atoms): 2,455 s on 16 vCPUs (AMD EPYC).", "first guesses at the step's saddles with the learned potential PET-MAD and D3(BJ) (147 atoms): 500 s on 16 vCPUs (AMD EPYC).", "searches for saddles and their ends with a learned potential, and not DFT, 3 runs (147 atoms): 8 to 111 s each on one shared H100.", "turning groups about their bonds, with no energies: 3 s on 4 vCPUs (AMD EPYC).", "relaxations with a learned potential, and not DFT, 2 runs (147 atoms): 33 to 40 s each on one shared H100.", "checks of the proposed structures with the learned potential PET-MAD and D3(BJ), 2 runs (147 atoms): 35 to 302 s each on 8 vCPUs (AMD EPYC).", "r²SCAN+rVV10 relaxation in VASP, with the learned potential PET-MAD choosing the steps, 7 runs (144 to 147 atoms): 560 to 1,349 s each on 32 vCPUs (AMD EPYC).", "r²SCAN+rVV10 single point in VASP, after a rough start in RPBE, 10 runs (144 to 147 atoms): 472 to 746 s each on 32 vCPUs (AMD EPYC, Intel Xeon).", "r²SCAN+rVV10 relaxation of a molecule in VASP, with the learned potential PET-MAD choosing the steps (3 atoms): 92 s on 8 vCPUs (Intel Xeon).", "r²SCAN+rVV10 single point of a molecule in VASP, after a rough start in RPBE (3 atoms): 86 s on 8 vCPUs (Intel Xeon).", "r²SCAN+rVV10 search for saddles and their ends in VASP, with the learned potential PET-MAD choosing the steps (147 atoms): 12,135 s on 32 vCPUs (AMD EPYC).", "search for the lowest product with the learned potential PET-MAD and D3(BJ) (147 atoms): 551 s on 16 vCPUs (AMD EPYC).", "rev-vdW-DF2 single point in VASP, after a rough start in RPBE, 5 runs (144 to 147 atoms): 345 to 754 s each on 16 vCPUs (AMD EPYC).", "RPBE single point in VASP, after a rough start in RPBE, 5 runs (144 to 147 atoms): 331 to 571 s each on 16 vCPUs (AMD EPYC, Intel Xeon).", "HSE06-D3(BJ) single point in VASP, after a rough start in RPBE, 5 runs (144 to 147 atoms): 2,200 to 2,837 s each on 32 vCPUs (AMD EPYC, Intel Xeon).", "rev-vdW-DF2 single point of a molecule in VASP, after a rough start in RPBE (3 atoms): 31 s on 8 vCPUs (AMD EPYC).", "RPBE single point of a molecule in VASP, after a rough start in RPBE (3 atoms): 17 s on 8 vCPUs (AMD EPYC).", "HSE06-D3(BJ) single point of a molecule in VASP, after a rough start in RPBE (3 atoms): 25 s on 8 vCPUs (AMD EPYC).", "r²SCAN+rVV10 force constants by finite differences in VASP, 4 runs (144 to 147 atoms): 9,139 to 12,476 s each on 32 vCPUs (AMD EPYC, Intel Xeon).", "r²SCAN+rVV10 force constants by finite differences in VASP (3 atoms): 363 s on 8 vCPUs (AMD EPYC)."]}